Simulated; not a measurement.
{"formula": "CdC7H2O6·3H2O", "space_group": "P1", "property": "Bader charges", "method": {"name": "r²SCAN, with Bader's analysis of the density", "program": "our DFT code", "known_error": "In our tests on over 100 crystals, our DFT code's and VASP's mean charges of an element differed by 0.01 e in the median, and by about 0.3 e at most, in perchlorates, where our DFT code's match a calculation with all the electrons."}, "notes": ["Sites are numbered by element in the order of the structure's list, and are given only where an element's atoms differ by 0.05 e or more.", "A Bader charge is not an oxidation state: in a salt it's usually smaller, and in an alloy it also counts how the atoms share the space.", "Our own script averages the atoms' charges, and gives any maximum of the density on a bond between two like atoms of a non-metal or metalloid to those atoms.", "The remaining notes are on the crystal's structure and ground state.", "The gap in r²SCAN is typically 20 to 30% too narrow, by our tests."], "structure": {"cell": {"a": 5.35, "b": 6.273, "c": 8.14, "alpha": 97.94, "beta": 105.17, "gamma": 110.21}, "sites": [["Cd", "1a", -0.007, -0.0023, -0.0055], ["H", "1a", 0.0272, 0.4537, 0.5023], ["H", "1a", 0.0797, 0.4461, 0.9478], ["H", "1a", 0.3439, 0.1763, 0.7416], ["H", "1a", 0.3877, 0.1772, 0.559], ["H", "1a", 0.3712, 0.755, 0.8259], ["H", "1a", 0.4959, 0.5662, 0.7884], ["H", "1a", 0.6671, 0.9651, 0.5878], ["H", "1a", 0.7989, 0.292, 0.7973], ["C", "1a", 0.2953, 0.8219, 0.2544], ["C", "1a", 0.5007, 0.724, 0.3416], ["C", "1a", 0.6772, 0.8168, 0.5097], ["C", "1a", 0.6815, 0.2567, 0.1595], ["C", "1a", 0.6944, 0.4524, 0.2962], ["C", "1a", 0.8804, 0.5347, 0.4622], ["C", "1a", 0.8811, 0.7252, 0.5816], ["O", "1a", 0.0524, 0.8097, 0.7366], ["O", "1a", 0.1384, 0.7182, 0.097], ["O", "1a", 0.3001, 1.0039, 0.3409], ["O", "1a", 0.4566, 0.2694, 0.681], ["O", "1a", 0.4712, 0.1684, 0.0223], ["O", "1a", 0.504, 0.5416, 0.2355], ["O", "1a", 0.5422, 0.7238, 0.8559], ["O", "1a", 0.8911, 0.2033, 0.1984], ["O", "1a", 0.9878, 0.2983, 0.8562]], "relaxed_in": "r²SCAN", "starting_structure": "a measured one from the Crystallography Open Database"}, "values": {"mean_charges_e": {"Cd": 1.45, "H": 0.51, "C": 0.8, "O": -1.24}, "charges_of_unlike_sites_e": {"H1": 0.13, "H2": 0.64, "H3": 0.62, "H4": 0.64, "H5": 0.64, "H6": 0.63, "H7": 0.12, "H8": 0.63, "C1": 1.8, "C2": 0.5, "C3": 0.04, "C4": 1.83, "C5": 0.5, "C6": 0.04, "C7": 0.93, "O1": -1.23, "O2": -1.24, "O3": -1.26, "O4": -1.24, "O5": -1.26, "O6": -1.17, "O7": -1.25, "O8": -1.24, "O9": -1.24}, "mean_basin_volumes_Å3": {"Cd": 14.8, "H": 2.9, "C": 7.9, "O": 16.2}}, "ground_state": {"method": "r²SCAN", "program": "our DFT code", "energy_above_hull_meV_per_atom": 148, "magnetic_order": "none"}, "run_times": {"this_property": ["Our DFT code, r²SCAN single point with Bader charges (25 atoms, 168 k-points): 19 s on 16 vCPUs (AMD EPYC)."]}}